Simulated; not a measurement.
{"series": "The Σ7 (41-50)[0001] symmetric tilt boundary in hcp crystals", "what_changes": "the crystal", "about": "These values are gathered from the members' own records, and the series may have further members that aren't given here. A pair of members is compared in the methods that have both. The methods disagree on it if two put it in opposite orders, each by more than any stated margin, and it's otherwise too close to tell if one is within that margin. Signs are counted likewise. A percentage is null where the mean size is within the margin. Agreement between methods doesn't show that they're right.", "quantities": [{"quantity": "the boundary's energy, in J/m²", "methods_and_checks": [{"for": ["Co"], "about": "DFT at 0 K in the DFT code, on the lowest form that a search with potentials found, but for any that was set aside. The parted faces keep the boundary's repeat, with no larger reconstruction, and may keep part of the boundary. This sort missed its lab check, of clean boundaries in metals. The median of three of our higher-energy boundaries stood for a polycrystal. The energies were measured hot, and ours are at 0 K. Works of separation are unchecked."}, {"for": ["Hf", "Ru", "Zr"], "about": "DFT at 0 K in the DFT code, on the lowest form that a search with potentials found, but for any that was set aside. r²SCAN relaxed it, and PBEsol and RPBE are single points, scaled to their own bulk volumes. The parted faces keep the boundary's repeat, with no larger reconstruction, and may keep part of the boundary. This sort missed its lab check, of clean boundaries in metals. The median of three of our higher-energy boundaries stood for a polycrystal. The energies were measured hot, and ours are at 0 K. Works of separation are unchecked."}], "members": [{"member": "Co"}, {"member": "Hf", "note": "Few or none of the search's random starts led straight to this form, so a lower one may well exist. With all its atoms free, the cleaved cell's thin grains or its second boundary changed, and r²SCAN's work of separation was 2.59 J/m². So the half of it around that boundary was held, which can leave the work a few per cent high. The grains are distorted even in their middles (an atom's neighbours lie up to 0.33 Å from their places), so the two boundaries interact. 75% of the cell's atoms fit neither grain, so this is a wide layer, perhaps of another phase, whose energy needn't be a sharp boundary's and may depend on the cell.", "r²SCAN": 0.77, "PBEsol": 0.725, "RPBE": 0.723}, {"member": "Ru", "r²SCAN": 2.053, "PBEsol": 2.178, "RPBE": 1.87}, {"member": "Zr", "note": "In our r²SCAN single points the ω phase lies about 15 meV an atom below hcp, so an ω-like core would be favoured. Few or none of the search's random starts led straight to this form, so a lower one may well exist. With all its atoms free, the cleaved cell's thin grains or its second boundary changed, and r²SCAN's work of separation was 2.58 J/m². So the half of it around that boundary was held, which can leave the work a few per cent high. The grains are distorted even in their middles (an atom's neighbours lie up to 0.31 Å from their places), so the two boundaries interact. 69% of the cell's atoms fit neither grain, so this is a wide layer, perhaps of another phase, whose energy needn't be a sharp boundary's and may depend on the cell.", "r²SCAN": 0.525, "PBEsol": 0.451, "RPBE": 0.518}]}, {"quantity": "the work of separation, in J/m²", "methods_and_checks": [{"for": ["Co"], "about": "DFT at 0 K in the DFT code, on the lowest form that a search with potentials found, but for any that was set aside. The parted faces keep the boundary's repeat, with no larger reconstruction, and may keep part of the boundary. This sort missed its lab check, of clean boundaries in metals. The median of three of our higher-energy boundaries stood for a polycrystal. The energies were measured hot, and ours are at 0 K. Works of separation are unchecked."}, {"for": ["Hf", "Ru", "Zr"], "about": "DFT at 0 K in the DFT code, on the lowest form that a search with potentials found, but for any that was set aside. r²SCAN relaxed it, and PBEsol and RPBE are single points, scaled to their own bulk volumes. The parted faces keep the boundary's repeat, with no larger reconstruction, and may keep part of the boundary. This sort missed its lab check, of clean boundaries in metals. The median of three of our higher-energy boundaries stood for a polycrystal. The energies were measured hot, and ours are at 0 K. Works of separation are unchecked."}], "members": [{"member": "Co"}, {"member": "Hf", "note": "Few or none of the search's random starts led straight to this form, so a lower one may well exist. With all its atoms free, the cleaved cell's thin grains or its second boundary changed, and r²SCAN's work of separation was 2.59 J/m². So the half of it around that boundary was held, which can leave the work a few per cent high. The grains are distorted even in their middles (an atom's neighbours lie up to 0.33 Å from their places), so the two boundaries interact. 75% of the cell's atoms fit neither grain, so this is a wide layer, perhaps of another phase, whose energy needn't be a sharp boundary's and may depend on the cell.", "r²SCAN": 3.44, "PBEsol": 3.52, "RPBE": 2.9}, {"member": "Ru", "r²SCAN": 4.73, "PBEsol": 5.21, "RPBE": 4.05}, {"member": "Zr", "note": "In our r²SCAN single points the ω phase lies about 15 meV an atom below hcp, so an ω-like core would be favoured. Few or none of the search's random starts led straight to this form, so a lower one may well exist. With all its atoms free, the cleaved cell's thin grains or its second boundary changed, and r²SCAN's work of separation was 2.58 J/m². So the half of it around that boundary was held, which can leave the work a few per cent high. The grains are distorted even in their middles (an atom's neighbours lie up to 0.31 Å from their places), so the two boundaries interact. 69% of the cell's atoms fit neither grain, so this is a wide layer, perhaps of another phase, whose energy needn't be a sharp boundary's and may depend on the cell.", "r²SCAN": 3.37, "PBEsol": 3.57, "RPBE": 2.92}]}, {"quantity": "the excess volume, in Å³/Å²", "methods_and_checks": [{"for": ["Co"], "about": "DFT at 0 K in the DFT code, on the lowest form that a search with potentials found, but for any that was set aside. The parted faces keep the boundary's repeat, with no larger reconstruction, and may keep part of the boundary. This sort missed its lab check, of clean boundaries in metals. The median of three of our higher-energy boundaries stood for a polycrystal. The energies were measured hot, and ours are at 0 K. Works of separation are unchecked."}, {"for": ["Hf", "Ru", "Zr"], "about": "DFT at 0 K in the DFT code, on the lowest form that a search with potentials found, but for any that was set aside. r²SCAN relaxed it, and PBEsol and RPBE are single points, scaled to their own bulk volumes. The parted faces keep the boundary's repeat, with no larger reconstruction, and may keep part of the boundary. This sort missed its lab check, of clean boundaries in metals. The median of three of our higher-energy boundaries stood for a polycrystal. The energies were measured hot, and ours are at 0 K. Works of separation are unchecked."}], "members": [{"member": "Co"}, {"member": "Hf", "note": "Few or none of the search's random starts led straight to this form, so a lower one may well exist. With all its atoms free, the cleaved cell's thin grains or its second boundary changed, and r²SCAN's work of separation was 2.59 J/m². So the half of it around that boundary was held, which can leave the work a few per cent high. The grains are distorted even in their middles (an atom's neighbours lie up to 0.33 Å from their places), so the two boundaries interact. 75% of the cell's atoms fit neither grain, so this is a wide layer, perhaps of another phase, whose energy needn't be a sharp boundary's and may depend on the cell.", "r²SCAN": 0.14}, {"member": "Ru", "r²SCAN": 0.29}, {"member": "Zr", "note": "In our r²SCAN single points the ω phase lies about 15 meV an atom below hcp, so an ω-like core would be favoured. Few or none of the search's random starts led straight to this form, so a lower one may well exist. With all its atoms free, the cleaved cell's thin grains or its second boundary changed, and r²SCAN's work of separation was 2.58 J/m². So the half of it around that boundary was held, which can leave the work a few per cent high. The grains are distorted even in their middles (an atom's neighbours lie up to 0.31 Å from their places), so the two boundaries interact. 69% of the cell's atoms fit neither grain, so this is a wide layer, perhaps of another phase, whose energy needn't be a sharp boundary's and may depend on the cell.", "r²SCAN": 0.08}]}]}